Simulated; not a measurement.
{"formula": "AmSb3O9", "space_group": "Cmcm", "property": "effective masses", "method": {"name": "r²SCAN without spin–orbit coupling or phonons, as the bare bands' conductivity masses, averaged over each edge's carriers at 300 K", "program": "The DFT code and BoltzTraP2 26.3.1"}, "notes": ["A carrier's mass is the harmonic mean over directions.", "The distance to the next band is the least at one k-point, among the states within 0.1 eV of the edge.", "A density-of-states mass is that of one band with both spins which would hold as many carriers.", "The moments are held in their order, which a real crystal may have lost at 300 K. Another order, even of nearly the same energy, can halve or double a heavy mass.", "Values are capped at 50 mₑ. A heavier mass is only rough, and the interpolation's noise can make it far too light.", "In reality an actinide's 5f bands are much changed by spin–orbit coupling and by correlation, which are left out, so the figures for any edge that is made of them are only a rough guide.", "Coordinates of k are in the reciprocal axes of the conventional cell.", "The remaining notes are on the crystal's structure and ground state.", "Nearly all the compounds of Am from which the hull is built are copies of like elements' compounds, so a missing competing phase is likelier than usual.", "A partly filled 5f shell has several states in r²SCAN, and a calculation can end in one that is up to 0.1 eV per atom above the lowest, with another gap and another ranking of the magnetic orders. In our tests against measurement, r²SCAN bound trivalent americium too weakly, by about 0.8 eV for each Am atom, and tetravalent by 0.4. So it can make americium divalent where it really isn't.", "The ground state's moments on americium are the spins alone, without the orbital moments that spin–orbit coupling brings. In trivalent americium, the usual kind, the orbital moment cancels the spin, so americium may really have no moment.", "r²SCAN puts the filled 5f levels of americium too high and the empty ones too low, so the real gap may be much wider than r²SCAN's, as it was by 1.5 to 2 eV in our tests of three dioxides.", "The ground state's two gaps alone don't show whether spin–orbit coupling has inverted the bands.", "With spin–orbit coupling a gap in r²SCAN is usually too narrow, unless the bands are inverted, so it needn't be nearer the real one than the gap without.", "r²SCAN can choose the wrong magnetic order, or give one to a crystal that really has none."], "caution": "Some of these results are doubtful; see the notes after them.", "structure": {"cell": {"a": 6.547, "b": 8.847, "c": 11.663}, "sites": [["Am", "4c", 0, 0.2571, 0.25], ["Sb", "4a", 0, 0, 0], ["Sb", "8f", 0, 0.3768, 0.5923], ["O", "4c", 0, 0.554, 0.25], ["O", "8f", 0, 0.1622, 0.6177], ["O", "8f", 0, 0.3957, 0.0751], ["O", "16h", 0.1951, 0.1147, 0.0996]], "relaxed_in": "r²SCAN", "starting_structure": "a guess, made by putting other elements into another crystal's structure, with its cell estimated from like compounds, by learned potentials and a fit to DFT's volumes"}, "values": {"electron_mass_mₑ": 4.2, "electron_masses_by_direction_mₑ": {"along c": 2.2, "along a": 7.2, "along b": 7.5}, "electron_density_of_states_mass_mₑ": 2.6, "effective_density_of_conduction_states_at_300_K_per_cm3": 1e+20, "conduction_bottom_at": "zone-boundary point k = (0, 1, 0)", "distance_to_the_next_conduction_band_of_its_spin_eV": 0.06, "distance_to_the_conduction_bottom_of_the_other_spin_eV": 0.8, "hole_mass_mₑ": 37, "hole_masses_by_direction_mₑ": {"along c": 15, "along a": "over 50", "along b": "over 50"}, "hole_density_of_states_mass_mₑ": 19, "effective_density_of_valence_states_at_300_K_per_cm3": 2.1e+21, "valence_top_at": "near k = (0.31, 0, 0)", "distance_to_the_next_valence_band_of_its_spin_eV": 0.0, "distance_to_the_valence_top_of_the_other_spin_eV": 0.97}, "ground_state": {"method": "r²SCAN", "program": "dft", "energy_above_hull_meV_per_atom": 0, "magnetic_order": "ferromagnetic", "kind_of_order_is_decided_in_this_method": false}, "notes_on_the_results": {"notes": ["Spin–orbit coupling, which is left out, takes much of r²SCAN's gap, so the real masses may be far from these, and even several times lighter.", "The valence band comes within 0.02 eV of its top at the zone-boundary point k = (0, 1, 0) too.", "Holes, whose edge lies at a point near k = (0.31, 0, 0): 14.9 mₑ along c, 130 along a and 140 along b, with a harmonic mean of 36.7. Their band comes within 0.02 eV of that edge at the zone-boundary point k = (0, 1, 0), where the gap counts as direct. Their density-of-states mass, that of one band with both spins which would hold as many carriers as all their valleys do, is 19.0 mₑ. At the edge's own wavevector, the next band of its spin lies 0.06 eV lower. Among the states within 0.1 eV of the edge, that vertical distance falls to zero. The other spin's edge lies about 0.97 eV lower.", "HSE06 puts the conduction bottom at Γ, so the electrons' masses may differ from these.", "HSE06 puts the valence top at Γ, so the holes' masses may differ from these.", "The gap of these bands, 0.66 eV, is well under HSE06's, 3.00, so their edges may be other states than the real ones, or have other shapes.", "The remaining notes are on the crystal's structure and ground state.", "The magnetic order is undecided, since the lowest states are too close to rank with confidence.", "The gap depends on the order: in r²SCAN and on the same k-points, another state, with opposed spins and no net moment, has a gap that is 0.07 eV wider."], "on_the_method": {"known_error": "We have no test on magnets or on bands as narrow as its electrons' and holes', whose masses depend strongly on the functional, and whose real carriers often hop as small polarons."}}, "run_times": {"this_property": ["r²SCAN single point with band energies, 7 runs (26 atoms, 144 k-points, spin-polarised): from 60 s (bands at 40 k-points) to 4.6 min (bands at 320 k-points) on 16 vCPUs (Intel Xeon), summing to 17 min.", "BoltzTraP2, band interpolation and Boltzmann transport (26 atoms, 12 bands, 364 irreducible k-points): 11 s on 4 vCPUs (AMD EPYC).", "Together these used 4.5 vCPU-hours."]}}